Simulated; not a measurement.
{"formula": "Fe10OF19", "space_group": "P1", "property": "electric field gradients and quadrupole couplings", "method": {"name": "r²SCAN+U (U = 2.5 eV on Fe)", "program": "dft", "known_error": "In our tests on 74 crystals, none a known magnet or with a U, 83 quadrupole couplings lay typically 10% from the measured ones, but small ones can be far off, and in four salts with nearly degenerate d orbitals Fe's Mössbauer splittings were mostly 1.6 to 3 times too large."}, "notes": ["The gradients are for atoms at rest. Vzz is the tensor's principal value of largest size. A coupling is the size of eQVzz/h, for the isotope's tabulated quadrupole moment Q (Stone, IAEA, INDC(NDS)-0833, 2021). A site's number counts its element's sites in the structure's order.", "The gradients are those of the magnetic state, whose order, uneven filling of the orbitals or slight distortion can give a site a gradient or an asymmetry that the structure's symmetry forbids. Where it makes a site's atoms differ, the largest is given. An NQR line leaves out the hyperfine field of that order, which would split it.", "The remaining notes are on the crystal's structure and ground state.", "In our tests on five chlorides and bromides, the gap in r²SCAN with a U was up to 1.5 eV too narrow. We have tested no fluoride, whose gap may be several eV too narrow.", "r²SCAN+U can choose the wrong magnetic order, or give one to a crystal that really has none."], "caution": "Some of these results are doubtful; see the notes after them.", "structure": {"cell": {"a": 4.703, "b": 8.066, "c": 9.961, "alpha": 73.79, "beta": 89.63, "gamma": 89.74}, "sites": [["Fe", "1a", 0, 0, 0], ["Fe", "1a", -0.0054, 0.3764, 0.8127], ["Fe", "1a", 0.4624, 0.0919, 0.724], ["Fe", "1a", 0.4714, 0.2897, 0.1187], ["Fe", "1a", 0.4784, 0.491, 0.5146], ["Fe", "1a", 0.4808, 0.8925, 0.3155], ["Fe", "1a", 0.4836, 0.6859, 0.9125], ["Fe", "1a", 0.9742, 0.79, 0.6178], ["Fe", "1a", 0.973, 0.1902, 0.4202], ["Fe", "1a", 0.9761, 0.5969, 0.2134], ["O", "1a", 0.1757, 0.1376, 0.8478], ["F", "1a", 0.174, 0.9496, 0.436], ["F", "1a", 0.1711, 0.3526, 0.2368], ["F", "1a", 0.1779, 0.55, 0.6336], ["F", "1a", 0.1807, 0.7636, 0.0307], ["F", "1a", 0.2621, 0.0484, 0.1402], ["F", "1a", 0.2823, 0.654, 0.33], ["F", "1a", 0.2713, 0.45, 0.9395], ["F", "1a", 0.2793, 0.2505, 0.535], ["F", "1a", 0.2842, 0.8432, 0.7348], ["F", "1a", 0.6779, 0.3326, 0.6946], ["F", "1a", 0.6889, 0.9215, 0.9008], ["F", "1a", 0.6711, 0.1331, 0.2995], ["F", "1a", 0.6763, 0.532, 0.0964], ["F", "1a", 0.6806, 0.7322, 0.493], ["F", "1a", 0.7707, 0.0301, 0.6011], ["F", "1a", 0.7704, 0.2111, 1.0065], ["F", "1a", 0.7803, 0.4359, 0.3931], ["F", "1a", 0.7848, 0.6203, 0.7969], ["F", "1a", 0.784, 0.8471, 0.1834]], "relaxed_in": "r²SCAN+U (U = 2.5 eV on Fe)", "starting_structure": "a calculated one from the Materials Project"}, "values": {"sites": {"Fe1": {"Vzz_1e21_V_per_m2": -9.87, "asymmetry": 0.49}, "Fe2": {"Vzz_1e21_V_per_m2": 16.7, "asymmetry": 0.51}, "Fe3": {"Vzz_1e21_V_per_m2": 12.5, "asymmetry": 0.33}, "Fe4": {"Vzz_1e21_V_per_m2": 16.5, "asymmetry": 0.22}, "Fe5": {"Vzz_1e21_V_per_m2": 15.9, "asymmetry": 0.25}, "Fe6": {"Vzz_1e21_V_per_m2": 17.8, "asymmetry": 0.21}, "Fe7": {"Vzz_1e21_V_per_m2": 18.0, "asymmetry": 0.2}, "Fe8": {"Vzz_1e21_V_per_m2": 16.6, "asymmetry": 0.27}, "Fe9": {"Vzz_1e21_V_per_m2": 16.2, "asymmetry": 0.27}, "Fe10": {"Vzz_1e21_V_per_m2": 15.5, "asymmetry": 0.34}, "O": {"Vzz_1e21_V_per_m2": -3.62, "asymmetry": 0.17, "Vzz_axis": "at 89° to its shortest bond (to Fe)", "isotope": "17O", "quadrupole_coupling_size_MHz": 2.24, "highest_NQR_line_MHz": 0.668}, "F1": {"Vzz_1e21_V_per_m2": -6.11, "asymmetry": 0.62}, "F2": {"Vzz_1e21_V_per_m2": -6.02, "asymmetry": 0.44}, "F3": {"Vzz_1e21_V_per_m2": -5.94, "asymmetry": 0.42}, "F4": {"Vzz_1e21_V_per_m2": -6.85, "asymmetry": 0.52}, "F5": {"Vzz_1e21_V_per_m2": -6.65, "asymmetry": 0.87}, "F6": {"Vzz_1e21_V_per_m2": -5.94, "asymmetry": 0.64}, "F7": {"Vzz_1e21_V_per_m2": -5.94, "asymmetry": 0.5}, "F8": {"Vzz_1e21_V_per_m2": -5.99, "asymmetry": 0.55}, "F9": {"Vzz_1e21_V_per_m2": -6.08, "asymmetry": 0.64}, "F10": {"Vzz_1e21_V_per_m2": -6.02, "asymmetry": 0.61}, "F11": {"Vzz_1e21_V_per_m2": 6.6, "asymmetry": 1.0}, "F12": {"Vzz_1e21_V_per_m2": -6.26, "asymmetry": 0.55}, "F13": {"Vzz_1e21_V_per_m2": -5.95, "asymmetry": 0.61}, "F14": {"Vzz_1e21_V_per_m2": -5.96, "asymmetry": 0.53}, "F15": {"Vzz_1e21_V_per_m2": -6.11, "asymmetry": 0.52}, "F16": {"Vzz_1e21_V_per_m2": 7.08, "asymmetry": 0.83}, "F17": {"Vzz_1e21_V_per_m2": -5.99, "asymmetry": 0.38}, "F18": {"Vzz_1e21_V_per_m2": -6.05, "asymmetry": 0.48}, "F19": {"Vzz_1e21_V_per_m2": -6.85, "asymmetry": 0.47}}}, "ground_state": {"method": "r²SCAN+U", "program": "dft", "energy_above_hull_meV_per_atom": 14, "magnetic_order": "antiferromagnetic"}, "notes_on_the_results": {"notes": ["By Löwdin's projections, O's p orbital along the axis of Vzz holds 1.79 electrons, and the two across it 1.70 each on average. These counts move charge from anions to cations, so they compare only between sites with like neighbours, and to about 0.03 electron. In our tests an imbalance of under 0.2 electron followed the gradient poorly.", "Where the asymmetry is near 1, Vzz's sign and axis say little.", "The remaining notes are on the crystal's structure and ground state.", "The electrons with a U may settle in several states, and this is the lowest that a search found in this cell."]}, "run_times": {"this_property": ["r²SCAN+U single point with electric field gradients (60 atoms, 60 k-points, spin-polarised): 19 min on 16 vCPUs (Intel Xeon).", "r²SCAN+U single point (60 atoms, 60 k-points, spin-polarised): 34 min on 16 vCPUs (Intel Xeon).", "Together these used 14 vCPU-hours."]}}